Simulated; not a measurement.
{"formula": "Y6IrCl10", "space_group": "P-1", "property": "relaxed structure and formation energy", "method": {"name": "r²SCAN+rVV10", "program": "dft", "known_error": "On compounds with a large volume per atom in our tests, it missed measured formation enthalpies by 0.06 eV per atom and volumes by 1.7% on average. Its competing phases and elements may have used any of our builds. Put on one zero, their energies agreed within 0.13 meV per atom in nine of ten, but about one magnetic run in fifty ended in another state."}, "notes": ["A learned potential took the relaxation's first steps, and DFT finished it. No distortion of lower symmetry was looked for, except any that an order of spins or orbitals brings, so the crystal may be unstable against one.", "The values with spin–orbit coupling rest on a further run, with no atom moved and the spins started along c. All the others leave it out.", "The hull is built from a list of measured and predicted phases of these elements, in the same method. Most of those were relaxed by a learned potential and then loosely by DFT, which in a few left the potential's cell as it was.", "In our tests the cohesive energies of 22 transition metals missed by 0.4 eV per atom on average, and a compound carries its elements' errors in proportion.", "The states at the Fermi level are averaged over about 0.1 eV.", "A label such as Y1 counts that element's sites, in the structure's order.", "Our list of phases has no other structure of this formula, so none was compared.", "Without a U, r²SCAN+rVV10 can turn an insulating oxide or halide with moments into a metal.", "r²SCAN+rVV10 can give a metal moments that are too large, or that the real one lacks, and can choose the wrong order."], "structure": {"cell": {"a": 7.027, "b": 8.723, "c": 8.774, "alpha": 110.49, "beta": 97.06, "gamma": 107.26}, "sites": [["Y", "2i", 0.021, 0.6863, 0.8959], ["Y", "2i", 0.1384, 0.0526, 0.7455], ["Y", "2i", 0.3852, 0.1545, 0.1994], ["Ir", "1a", 0, 0, 0], ["Cl", "2i", 0.0959, 0.374, 0.8326], ["Cl", "2i", 0.1936, 0.733, 0.638], ["Cl", "2i", 0.2562, 0.0839, 0.4605], ["Cl", "2i", 0.3716, 0.4743, 0.2874], ["Cl", "2i", 0.4445, 0.8232, 0.0787]], "relaxed_in": "r²SCAN+rVV10", "before_relaxation": {"source": "a guess, made by putting other elements into another crystal's structure, and relaxing or resizing it with learned potentials", "space_group": "P-1", "cell": {"a": 7.08, "b": 8.812, "c": 8.874, "alpha": 108.1, "beta": 96.92, "gamma": 105.62}, "sites": [["Y", "2i", 0.0321, 0.6927, 0.9002], ["Y", "2i", 0.137, 0.0558, 0.7492], ["Y", "2i", 0.3712, 0.1475, 0.1934], ["Ir", "1a", 0, 0, 0], ["Cl", "2i", 0.0953, 0.3765, 0.8358], ["Cl", "2i", 0.2174, 0.7487, 0.6527], ["Cl", "2i", 0.2443, 0.0788, 0.4558], ["Cl", "2i", 0.3455, 0.4579, 0.2821], ["Cl", "2i", 0.4542, 0.8272, 0.0795]]}}, "values": {"formation_energy_eV_per_atom": -2.275, "energy_above_hull_meV_per_atom": 0, "cohesive_energy_eV_per_atom": 5.03, "band_gap_eV": 0.0, "states_at_fermi_level_per_eV_per_atom": 0.09, "unenhanced_sommerfeld_coefficient_mJ_per_K2_per_mol_of_atoms": 0.22, "density_g_per_cm3": 3.85, "volume_Å3_per_atom": 27.37, "magnetic_order": "ferromagnetic", "kind_of_order_is_decided_in_this_method": true, "net_moment_μB_per_formula_unit": 1.0, "formation_energy_with_spin_orbit_eV_per_atom": -2.277, "band_gap_with_spin_orbit_eV": 0.0, "states_at_fermi_level_with_spin_orbit_per_eV_per_atom": 0.12, "dimensions_of_bonding": 3, "is_polar": false, "nearest_neighbours_Å": {"Y–Ir": 2.62, "Y–Cl": 2.66}, "neighbours": {"Y1, Y2 and Y3": "1 Ir at 2.62 to 2.69 Å and 5 Cl at 2.66 to 2.89 Å", "Ir": "6 Y (2 at 2.62, 2 at 2.67 and 2 at 2.69 Å) [octahedron, angles 87 to 93°]", "Cl1, Cl2 and Cl3": "3 Y at 2.75 to 2.83 Å", "Cl4": "2 Y at 2.66 and 2.68 Å (86° apart)", "Cl5": "4 Y (1 at 2.82, 1 at 2.87 and 2 at 2.89 Å)"}, "shortest_distances_of_other_pairs_Å": {"Y–Y": 3.65}, "lowest_mixture_of_other_formulas": [{"formula": "Y7Ir2Cl10", "space_group": "C2/m", "share_of_atoms": 0.559, "formation_energy_eV_per_atom": -2.135, "structure_is_by_analogy": true}, {"formula": "Y2Cl3", "space_group": "C2/m", "share_of_atoms": 0.245, "formation_energy_eV_per_atom": -2.239, "structure_is_from": "the Materials Project"}, {"formula": "YCl3", "space_group": "Cmcm", "share_of_atoms": 0.196, "formation_energy_eV_per_atom": -2.705, "structure_is_from": "our own calculations"}], "energy_above_that_mixture_meV_per_atom": -3}, "notes_on_the_results": {"notes": ["Through its 5 Cl, Y1 shares edges with 2 Y, and corners with 6 Y (Y–Cl–Y 84 to 178°). Through its 5 Cl, Y2 shares edges with 2 Y, and corners with 7 Y (Y–Cl–Y 84 to 178°). Through its 5 Cl, Y3 shares edges with 3 Y, and corners with 5 Y (Y–Cl–Y 84 to 174°). That count leaves out Ir.", "The formation energy is relative to hcp Y (ferromagnetic in r²SCAN+rVV10, unlike the real metal; the moments lower that metal by about 40 meV per Y atom), fcc Ir and Cl₂ molecules.", "The YCl₃ in the mixture lies 29 meV per atom below a measured form, which is in space group C2/m (COD 1528118).", "Any gap is under 0.05 eV. Its Fermi level lies about 0.2 eV below a gap of about 0.8 eV, with 1 hole between them for every 17 atoms.", "With spin–orbit coupling any gap is at most 0.03 eV."]}, "run_times": {"relaxation_and_ground_state": ["The learned potential PET-MAD, first guess at the structure, which DFT may not use (17 atoms): 14 s on 4 vCPUs (AMD EPYC).", "r²SCAN+rVV10 single point, 12 runs (17 atoms): from 5 s (36 k-points, light settings) to 54 s (210 k-points, spin-polarised) on 16 vCPUs, summing to 3.3 min.", "r²SCAN+rVV10 relaxation, 2 runs (17 atoms, 96 k-points, 7 steps): 20 s and 54 s (spin-polarised) on 16 vCPUs (AMD EPYC).", "r²SCAN+rVV10 single point with band energies, 3 runs (17 atoms, 210 k-points, spin-polarised): from 57 s (bands at 297 k-points) to 85 s (bands at 30 k-points) on 16 vCPUs, summing to 3.8 min.", "r²SCAN+rVV10 single point with density of states (17 atoms, 36 k-points, 288-point k-mesh for the density of states, spin-polarised): 43 s on 16 vCPUs (AMD EPYC).", "r²SCAN+rVV10+SOC single point with density of states (17 atoms, 36 k-points, 288-point k-mesh for the density of states): 6.5 min on 16 vCPUs (AMD EPYC).", "r²SCAN+rVV10+SOC single point with band energies (17 atoms, 36 k-points, bands at 19 k-points): 45 s on 16 vCPUs (AMD EPYC).", "Together these used 4.4 vCPU-hours."]}}